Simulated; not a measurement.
{"formula": "ZrMoMn4", "space_group": "F-43m", "property": "magnetic ground state among collinear orders", "method": {"name": "r²SCAN", "program": "dft", "known_error": "On metals of V to Ni other than oxides and halides in our tests, it told rightly whether a magnet has a net moment or is an antiferromagnet in 82 of 96, made strong magnets' net moments 14% too large on average, and gave moments to 13 of 22 that have no magnetic order. Its competing phases and elements may have used any of our builds. Put on one zero, their energies agreed within 0.13 meV per atom in nine of ten, but about one magnetic run in fifty ended in another state."}, "notes": ["The moments are spins alone, and a site's is that within a sphere whose radius is about 0.4 of its atom's shortest bond.", "Plain r²SCAN's moments in the antiferromagnetic metals that we tested were about right where the measured ones are large, but 1 to 2 μB too high where those are about 2 μB or less. Plain r²SCAN also gives moments, small or large, to many metals that have no magnetic order.", "r²SCAN's large moments on Mn made several metals' volumes over 5% too large in our tests."], "caution": "Some of these results are doubtful; see the notes after them.", "structure": {"cell": {"a": 7.142}, "sites": [["Zr", "4a", 0, 0, 0], ["Mo", "4c", 0.25, 0.25, 0.25], ["Mn", "16e", 0.6247, 0.6247, 0.6247]], "relaxed_in": "r²SCAN", "starting_structure": "a calculated one from the Alexandria database"}, "values": {"magnetic_order": "antiferromagnetic", "kind_of_order_is_decided_in_this_method": true, "net_moment_μB_per_formula_unit": 0.0, "site_moments_μB": {"Mn": [3.2, -3.2]}, "list_of_orders": [{"order": "the ground state's order (spins opposed in 2/3 of the Mn–Mn pairs at 2.53 Å and 1/3 at 4.37 Å)", "energy_meV_per_magnetic_atom": -247}, {"order": "spins opposed in 2/3 of the Mn–Mn pairs at 2.53 Å and 2/3 at 4.37 Å", "energy_meV_per_magnetic_atom": -193}, {"order": "spins opposed in 1/3 of the Mn–Mn pairs at 2.53 Å and 2/3 at 4.37 Å", "energy_meV_per_magnetic_atom": -164}, {"order": "Mn opposed to Mo (spins opposed in none of the Mn–Mn pairs at 2.53 Å, all of the Mn–Mo pairs at 2.96 Å and none of the Mn–Mn pairs at 4.37 Å) (1.6 μB on Mo)", "energy_meV_per_magnetic_atom": 0}]}, "ground_state": {"method": "r²SCAN", "program": "dft", "energy_above_hull_meV_per_atom": 90}, "notes_on_the_results": {"notes": ["By their coarse meshes of k-points, the list's energies can be several meV off.", "Spins are opposed in 2/3 of the Mn–Mn pairs at 2.53 Å.", "This is the lowest state found from 25 collinear starts. The list's distances and energies, per Mn, are from rougher runs with fewer k-points, on one structure close to the final one. With the two compared states relaxed and with the full k-points, this state lies 195 meV per Mn below the state that parallel spins led to. Some spins of a parallel start turned over by themselves, so there is no relaxed parallel state to compare with. The list leaves out further states, from −151 up.", "In its magnetic order, a distortion strains the crystal by up to 1.1% and shifts atoms by up to 0.05 Å, which is averaged out in the structure that is given."]}}